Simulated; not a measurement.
{"formula": "CdIn2Te4", "space_group": "I-4", "property": "orbital make-up of the electronic states", "method": {"name": "r²SCAN+rVV10, with Löwdin's projections of the states", "program": "our DFT code", "known_error": "In our tests on 61 crystals, our DFT code and VASP agreed within 0.05 eV on a centre and 1 point on a share nine times in ten, but another choice of orbitals often changes a share by 10 to 60% of itself, and typically moves a centre by 0.1 eV, or by 0.3 for an early metal's d and 0.7 for a metal's p."}, "notes": ["Our DFT code projects the states on free atoms' orbitals, made orthogonal by Löwdin's method, and our own script averages over energy, so counts and shares are approximate.", "A shell's centre is the mean energy of the middle 80% of its filled states, over all its element's atoms, and its marks are the means around their 10% and 90% points. Its count includes its share of the bonds, so a formally empty shell has one too.", "In our tests against measurement (in arXiv:1505.05245 and arXiv:2007.11150), r²SCAN put the d states of Zn and Cd 1.6 to 3.2 eV too high.", "Energies are from the valence-band top, and states are counted down to −17 eV. A shell may have gaps between its marks, so its centre is a mean and needn't be a level. Weight in a distant band can pull a mark far out, and the centre too.", "The shares of the highest filled and the lowest empty state are means over any states that are degenerate with them. Those within 0.3 eV can differ, since a flatter band nearby can outweigh that state.", "The rest of the states lies in shells that aren't named, such as most elements' outer s, or in no orbital, as between the atoms. Most metals' empty p shells aren't projected on, so their neighbours' counts and shares take in part of that weight.", "These states are calculated without spin–orbit coupling, which would split In 5p and Te 5p.", "The remaining notes are on the crystal's structure and ground state.", "The gap in r²SCAN+rVV10 is typically 20 to 30% too narrow, by our tests.", "With spin–orbit coupling a gap in r²SCAN+rVV10 is usually too narrow, so it needn't be nearer the real one than the gap without."], "structure": {"cell": {"a": 6.292, "c": 12.475}, "sites": [["Cd", "2a", 0, 0, 0], ["In", "2b", 0, 0, 0.5], ["In", "2c", 0, 0.5, 0.25], ["Te", "8g", 0.2236, 0.2721, 0.6376]], "relaxed_in": "r²SCAN+rVV10", "starting_structure": "a measured one from the Crystallography Open Database"}, "values": {"filled_shells": {"Cd 4d": {"electrons_per_atom": 10.0, "centre_eV": -8.33, "lower_mark_eV": -8.5, "upper_mark_eV": -8.3}, "In 5s": {"electrons_per_atom": 1.1, "centre_eV": -5.88, "lower_mark_eV": -11.2, "upper_mark_eV": -3.8}, "In 5p": {"electrons_per_atom": 1.8, "centre_eV": null, "lower_mark_eV": null, "upper_mark_eV": -1.2}, "Te 5s": {"electrons_per_atom": 1.8, "centre_eV": -10.71, "lower_mark_eV": -11.4, "upper_mark_eV": -6.8}, "Te 5p": {"electrons_per_atom": 4.5, "centre_eV": -2.07, "lower_mark_eV": -4.7, "upper_mark_eV": -0.6}}, "shares_within_0.3_eV_of_the_valence_band_top_percent": {"Te 5p": 92, "In 5p": 3, "Te 5s": 2, "Cd 4d": 1, "the rest": 3}, "shares_within_0.3_eV_of_the_conduction_band_bottom_percent": {"Te 5p": 37, "In 5s": 32, "Te 5s": 14, "In 5p": 2, "the rest": 15}, "shares_of_the_highest_filled_state_percent": {"Te 5p": 94, "In 5p": 2, "Te 5s": 1, "Cd 4d": 1, "the rest": 2}, "shares_of_the_lowest_empty_state_percent": {"In 5s": 34, "Te 5p": 31, "Te 5s": 16, "the rest": 18}}, "ground_state": {"method": "r²SCAN+rVV10", "program": "our DFT code", "energy_above_hull_meV_per_atom": 0, "magnetic_order": "none"}, "notes_on_the_results": {"notes": ["Part of In 5p lies far down, among the s bands, which pull its lower mark down to −10.9 eV, and can pull its centre too, which comes out at −4.28 eV, so neither is given as a value."]}, "run_times": {"this_property": ["Our DFT code, r²SCAN+rVV10 single point with density of states (7 atoms, 5×5×5 k-mesh, 10×10×10 k-mesh for the density of states): 28 s on 16 vCPUs (AMD EPYC)."]}}